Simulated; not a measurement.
{"formula": "Cr3SnN", "space_group": "P-4m2", "property": "Raman spectrum", "method": {"name": "harmonic modes at Γ, from force constants by displacements in r²SCAN", "program": "The DFT code, with our own scripts for the modes and their symmetries", "known_error": "In our tests on 8 metals, half of 23 measured Raman lines were met within 2.1%, but three were 13 to 15% off."}, "notes": ["Only a few kinds of bond are examined in naming a mode's motion, so it may also stretch others.", "The lines' areas aren't calculated.", "Scattering by magnons is left out.", "The k-points can move a metal's low modes far: in our tests a denser mesh raised one by half in one metal, and made a large imaginary one real in another.", "The values leave out spin–orbit coupling.", "The remaining notes are on the crystal's structure and ground state.", "A non-collinear magnetic order, of which none was calculated, may be lower.", "r²SCAN can give a metal moments that are too large, or that the real one lacks, and can choose the wrong order.", "r²SCAN's large moments on Cr made several metals' volumes over 5% too large in our tests.", "r²SCAN puts the magnetic metals Cr, Fe and Co too low in energy beside many of their compounds, so this crystal's energy above the hull may be too high."], "caution": "Some of these results are doubtful; see the notes after them.", "values": {"lines_allowed_by_symmetry": 8, "strongest_line_cm-1": null, "strongest_line_percent_of_area": null, "strongest_line_efficiency_1e-9_per_cm_per_sr": null, "total_efficiency_1e-9_per_cm_per_sr": null, "lines": [{"frequency_cm-1": 120, "symmetry": "E", "kinetic_energy_and_motion": "Cr 78%, Sn 17%"}, {"frequency_cm-1": 152, "symmetry": "A1", "kinetic_energy_and_motion": "Cr 100%"}, {"frequency_cm-1": 171, "symmetry": "B2", "kinetic_energy_and_motion": "Sn 55%, Cr 39%"}, {"frequency_cm-1": 176, "symmetry": "E", "kinetic_energy_and_motion": "Cr 66%, Sn 33%"}, {"frequency_cm-1": 222, "symmetry": "E", "kinetic_energy_and_motion": "Cr 88%"}, {"frequency_cm-1": 231, "symmetry": "B2", "kinetic_energy_and_motion": "Cr 88%"}, {"frequency_cm-1": 468, "symmetry": "E", "kinetic_energy_and_motion": "N 86%; stretches Cr–N"}, {"frequency_cm-1": 556, "symmetry": "B2", "kinetic_energy_and_motion": "N 81%, Cr 19%; stretches Cr–N"}], "optical_modes_by_where_symmetry_allows_them": {"Raman": "A1", "Raman and infrared": "3B2 + 4E"}}, "structure": {"cell": {"a": 4.145, "c": 4.035}, "sites": [["Cr", "1a", 0, 0, 0], ["Cr", "2g", 0, 0.5, 0.4602], ["Sn", "1b", 0.5, 0.5, 0], ["N", "1d", 0, 0, 0.5]], "relaxed_in": "r²SCAN", "starting_structure": "a calculated one from the Materials Project"}, "ground_state": {"method": "r²SCAN", "program": "dft", "energy_above_hull_meV_per_atom": 103, "magnetic_order": "antiferromagnetic", "kind_of_order_is_decided_in_this_method": false}, "notes_on_the_results": {"notes": ["In r²SCAN the crystal has no gap, so any laser would be in resonance.", "A separate calculation of its harmonic spectrum, by frozen waves, found no imaginary mode at its own wavevectors.", "The remaining notes are on the crystal's structure and ground state.", "The crystal's relaxation began in space group Pm-3m with 5 atoms in the primitive cell, and didn't keep that symmetry.", "The magnetic order is undecided, since the lowest states are too close to rank with confidence."]}, "run_times": {"this_property": ["r²SCAN finite-difference Γ-point phonons with their ground state (10 atoms, 648 k-points, spin-polarised): 13 min on 16 vCPUs (AMD EPYC)."]}}